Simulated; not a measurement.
{"step": "cyclo[CH2CH2CH2CH2CH2]* → cyclo[CH2CH2CH2CH2CH]* + H*", "face": "MnP-type RhSi(011)", "about": "Part of a network of reactions for the thermal atomic layer deposition of RhSi on itself. The slab was cut from the crystal at rev-vdW-DF2's lattice (a = 5.570, b = 3.107, c = 6.393 Å), and is 7.0 Å thick, with its lowest 50% of atoms held and Si outermost. In rev-vdW-DF2 it had the lowest surface energy of 38 endings of 9 low-index faces that aren't polar, each in its smallest cell, at chemical potentials midway between those of the film's equilibria with its two neighbouring solids. In rev-vdW-DF2's tests of this slab with Cl, CO and an adatom, a finer k-mesh than the energies' moved an energy of adsorption by up to 0.02 eV (1.2%), and more held layers by 0.05 eV (3.8%), where the percentages are of those energies' mean size. The film is taken to be this form of the crystal, though it may grow in another, or be amorphous.", "method": "Plane-wave PAW DFT in our DFT code. rev-vdW-DF2 made the structures and vibrations, from starts that learned potentials proposed, and r²SCAN+rVV10, optB88-vdW and RPBE are single points on those structures. optB88-vdW is close kin to rev-vdW-DF2, so their agreement shows little, and RPBE has no dispersion, so it binds large fragments too weakly. A star marks what is adsorbed. Each fragment is alone in its cell on a clean face, where a film that grows is crowded and rough. Energies are electronic, with no zero-point energy unless they say so. The slab is Rh48Si48, with its lowest 48 atoms held, in a cell of 1.58 nm² by 25 Å, with a dipole correction. Its k-mesh is 2×2 shifted for structures and 2×2 shifted for energies, which are extrapolated from a Gaussian smearing of 0.2 eV. Each energy had a search for lower electronic states. rev-vdW-DF2's also tested for a magnet, and the other methods have spin only where it found one. Wavenumbers are with the slab held still, so by the reduced mass the stretch of a bond to one of its atoms is too low, by up to about half where that atom is much the lighter. Reactants and products are each at their lowest found, and apart, from runs that aren't among those timed here. Free molecules and solids were relaxed in rev-vdW-DF2 too, in cells and meshes of their own, and each method has one cutoff for them and the slab. Atoms count as bonded within 1.22 times the sum of their covalent radii plus 0.1 Å, and hollows of different stacking aren't told apart.", "search": "The learned potential PET-MAD began 18 scans and 40 guesses with the bonds half made, and refined the lowest, which it also tried at 24 other places. Another learned potential climbed from 32 copies of the lowest tops. DFT tried 4 of the lowest paths, and a lower one may exist. Moves between sites and conformers are taken to be faster than the step. One calculator jumped between all these structures, which is the likely cause of any warning on its trajectory's energy.", "known_errors": ["Against 15 barriers of small molecules on Ru, Rh, Ir and NiAl, derived from measurements (three are those of functionals that match molecular beams, one of them RPBE), the mean absolute error was 0.41 eV (46% of the mean size) in rev-vdW-DF2, 0.50 (55%) in r²SCAN+rVV10, 0.35 (39%) in optB88-vdW and 0.16 (18%) in RPBE. On average rev-vdW-DF2 put the 7 from the gas 0.56 eV (77%) too low, the 5 splittings on the surface 0.29 eV (31%) too low and the 3 recombinations 0.28 eV (22%) too high. In rev-vdW-DF2, 29 differences between them of over 0.2 eV (0.87 on average) were 58% off, and 86% had the right sign. So rev-vdW-DF2 missed our pass mark (0.2 eV and 25%, with differences under 50% off and 85% right in sign). RPBE met it. Trends between faces are barely tested. No measured case had a halogen, a precursor or a large ligand, or was on Mo or a silicide.", "A random 162 steps were searched again on PET-MAD alone, about three times as hard and from another seed. In rev-vdW-DF2 its top was over 0.1 eV lower (about 14% of a typical barrier) in 24, and that much higher in 11. Only 10 of the lower ones were converged saddles that lead to the products, and those were at most 0.5 eV lower.", "As a test of the program alone, VASP made r²SCAN+rVV10 single points on the same structures for 1099 steps of smaller fragments without spin. Its barriers differed from our DFT code's by a mean 0.004 eV (0.6% of their mean size), and by at most 0.03."], "outcome": "The top is a saddle that was converged on DFT's forces, with a negative curvature along its mode. DFT relaxations from its two sides gave the structures before and after it. Those could stop at 0.05 eV/Å, so either may be a shelf and no true minimum.", "top_above_the_reactants_eV": {"rev-vdW-DF2": 1.05, "r²SCAN+rVV10": 1.02, "optB88-vdW": 1.15, "RPBE": 1.22, "range": "0.20 eV, 18% of their mean size (0.13 eV without RPBE)"}, "top_above_the_free_molecule_eV": {"rev-vdW-DF2": 0.55, "r²SCAN+rVV10": 0.46, "optB88-vdW": 0.56, "RPBE": 1.51, "range": "1.05 eV, 136% of their mean size (0.10 eV without RPBE)", "signs": "agree"}, "reaction_energy_eV": {"rev-vdW-DF2": -0.32, "r²SCAN+rVV10": -0.45, "optB88-vdW": -0.33, "RPBE": -0.12, "range": "0.33 eV, 108% of their mean size (0.13 eV without RPBE)", "signs": "agree"}, "rates": {"about": "By transition-state theory, at kT/h over the highest in free energy of the top and the two sides, with no tunnelling, diffusion or count of equivalent paths. Where two fragments meet, a constant is per site, and is to be multiplied by both coverages. The adsorbate's atoms vibrate harmonically on a rigid slab, with imaginary modes and those under 50 cm⁻¹ raised to that, which understates the entropy of what is loosely bound.", "°C": [200, 300, 400], "forward": {"rev-vdW-DF2_zero_point_change_to_the_top_eV": -0.13, "rev-vdW-DF2_prefactor_over_the_top_at_300_°C_per_s": "1.2e+12", "log10_rate_constant_per_s": {"rev-vdW-DF2": [2.3, 4.0, 5.3], "r²SCAN+rVV10": [2.6, 4.3, 5.5], "optB88-vdW": [1.2, 3.1, 4.5], "RPBE": [0.5, 2.5, 4.0], "range": [2.1, 1.8, 1.5], "range_without_RPBE": [1.4, 1.2, 1.0]}}, "backward": {"rev-vdW-DF2_zero_point_change_to_the_top_eV": -0.04, "rev-vdW-DF2_prefactor_over_the_top_at_300_°C_per_s": "1.7e+13", "log10_rate_constant_per_s": {"rev-vdW-DF2": [-1.0, 1.5, 3.3], "r²SCAN+rVV10": [-2.0, 0.7, 2.6], "optB88-vdW": [-2.2, 0.5, 2.5], "RPBE": [-0.6, 1.8, 3.6], "range": [1.6, 1.3, 1.1], "range_without_RPBE": [1.2, 1.0, 0.8]}}, "from_the_gas": {"about": "Of an ideal gas that is trapped at every collision, and then either leaves or takes this step, on 15 sites a nm².", "collisions_per_site_and_s_at_10_Pa": [9600.0, 8800.0, 8100.0], "log10_chance_per_collision": {"rev-vdW-DF2": [-8.8, -7.8, -7.2], "r²SCAN+rVV10": [-7.9, -7.1, -6.5], "optB88-vdW": [-8.9, -7.9, -7.2], "RPBE": [-19.0, -16.3, -14.3], "range": [11.1, 9.2, 7.8], "range_without_RPBE": [1.0, 0.8, 0.7]}}}, "in_rev-vdW-DF2": {"apart": {"cyclo[CH2CH2CH2CH2CH2]*": "no bond to the slab", "cyclo[CH2CH2CH2CH2CH]*": "C to 1 Si", "H*": "H to 1 Si"}, "along_the_path": {"before": {"eV_against_the_top_on_the_structures_mesh": -1.03, "parting_C4–H6_Å": 1.11, "bonded": "no bond to the slab"}, "top": {"eV_against_the_top_on_the_structures_mesh": 0.0, "parting_C4–H6_Å": 1.52, "bonded": "C to 1 Si; H to 1 Rh and 1 Si"}, "after": {"eV_against_the_top_on_the_structures_mesh": -1.27, "parting_C4–H6_Å": 3.49, "bonded": "C to 1 Si; H to 2 Rh"}}, "at_the_top": {"bonds_to_the_slab_Å": {"C4–Si(s)": [2.23], "H6–Si(s)": [1.67], "H6–Rh(s)": [1.9]}, "own_bonds_Å": {"C1–C4": 1.54, "C4–C7": 1.53, "C7–C10": 1.53, "C1–C13": 1.55, "C10–C13": 1.54}, "bader_charge_e": -0.32, "bader_charges_e": {"C1": 0.03, "C4": -0.31, "C7": 0.04, "C10": 0.03, "C13": 0.04}, "work_function_eV": {"clean": 4.84, "with_it": 4.42}, "d_band_centre_of_the_bonded_atoms_when_clean_eV": -2.07, "largest_move_of_a_slab_atom_Å": 0.12, "wavenumbers_cm-1": "1046i 39 48 81 87 169 182 245 380 557 661 756 822 844 863 882 890 894 989 995 1036 1055 1121 1141 1169 1187 1231 1253 1277 1294 1297 1415 1422 1431 1447 1570 2864 2896 2915 2945 2949 2952 2976 2992 3001", "structure_Å": "C1 0.00 0.00 2.58; H2 0.48 0.79 3.18; H3 -0.37 0.50 1.66; C4 1.01 -1.11 2.24; H5 2.06 -0.83 2.42; H6 0.30 -1.65 1.00; C7 0.59 -2.35 3.05; H8 0.92 -3.30 2.58; H9 1.05 -2.30 4.05; C10 -0.93 -2.21 3.15; H11 -1.39 -2.54 2.20; H12 -1.37 -2.82 3.95; C13 -1.16 -0.70 3.34; H14 -2.14 -0.37 2.98; H15 -1.11 -0.45 4.41; Si(s) 1.67 -1.25 0.12; Rh(s) -0.38 -2.44 -0.58"}}, "notes": ["In RPBE the reactant lies above the free molecule at this structure, so that method's rates here mean little.", "No barrier was sought between the gas and its adsorbed state."], "run_times": ["a search for a fragment's poses with the learned potential PET-MAD (111 atoms): 592 s on 16 vCPUs (AMD EPYC).", "a search for a step's saddles with the learned potential PET-MAD (111 atoms): 1,181 s on 16 vCPUs (AMD EPYC).", "rev-vdW-DF2 search for a saddle and its ends in our DFT code, with the learned potential PET-MAD choosing the steps, 2 runs (111 atoms): 929 to 1,304 s each on 16 vCPUs (AMD EPYC).", "rev-vdW-DF2 relaxation of a slab in our DFT code (96 atoms): 34 s on 16 vCPUs (AMD EPYC).", "rev-vdW-DF2 single point on a slab in our DFT code, with a search for lower electronic states, 3 runs (96 to 111 atoms): 30 to 274 s each on 16 vCPUs (AMD EPYC).", "r²SCAN+rVV10 single point on a slab in our DFT code, with a search for lower electronic states, 2 runs (96 to 111 atoms): 138 to 187 s each on 16 vCPUs (AMD EPYC).", "optB88-vdW single point on a slab in our DFT code, with a search for lower electronic states, 2 runs (96 to 111 atoms): 26 to 57 s each on 16 vCPUs (AMD EPYC, Intel Xeon).", "RPBE single point on a slab in our DFT code, with a search for lower electronic states, 2 runs (96 to 111 atoms): 19 to 99 s each on 16 vCPUs (AMD EPYC, Intel Xeon).", "searches for saddles and their ends with a learned potential, and not DFT (111 atoms): 29 s on one shared H100.", "rev-vdW-DF2 force constants of an adsorbate by finite differences in our DFT code, 3 runs (111 atoms): 619 to 978 s each on 16 vCPUs (AMD EPYC, Intel Xeon)."]}